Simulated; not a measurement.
{"formula": "Ag2HgGeSe4", "space_group": "I-42m", "property": "surface energy and work function", "of": {"face": "(0 0 1)", "termination": "half a plane of Ag, with 2 Se at 1.57 Å beneath it as cut"}, "method": {"name": "r²SCAN+rVV10 on a slab", "program": "dft", "known_error": "In our r²SCAN tests, work functions were 0.2 eV too low on average and up to 0.7 (37 faces of 16 crystals), and five elements' mean surface energies within 21% of measurement; compounds' are untested."}, "notes": ["The surface stress is rough: in our test on one face of a metal, it went from 0.8 to 1.9 N/m with the mesh and the thickness.", "The cut leaves half of one plane on each side, and a face that ends in a whole plane can have very different values.", "The cut breaks 11.5 Ag–Se (2.61 Å) bonds per nm², for the two new faces together.", "The slab is bare and stoichiometric. A learned potential (PET-OMat) chose its cut and starting positions, from which r²SCAN+rVV10 relaxed it. A reconstruction may have been missed, and no other thickness was tried.", "The values leave out spin–orbit coupling.", "The remaining notes are on the crystal's structure and ground state.", "r²SCAN+rVV10 puts Cu's and Ag's filled d levels too high, so such a compound's gap is typically 0.6 to 1.1 eV too narrow, and can close."], "caution": "Some of these results are doubtful; see the notes after them.", "values": {"surface_energy_J_per_m2": 0.34, "work_function_eV": null, "tensile_surface_stress_averaged_over_directions_N_per_m": 0.3, "outer_atoms_move_out_from_slab_middle_A": {"Ag": -1.29}}, "structure": {"cell": {"a": 5.889, "c": 12.052}, "sites": [["Ag", "4d", 0, 0.5, 0.25], ["Hg", "2a", 0, 0, 0], ["Ge", "2b", 0, 0, 0.5], ["Se", "8i", 0.2273, 0.2273, 0.38]], "relaxed_in": "r²SCAN+rVV10", "starting_structure": "a calculated one, made by putting other elements into a structure from the Materials Project or the Crystallography Open Database and relaxing it with the learned potential PET-OMat", "slab": {"atoms": 24, "thickness_A": 18.1, "surface_cell": {"a": 5.89, "b": 5.89, "gamma": 90.0}}}, "ground_state": {"method": "r²SCAN+rVV10", "program": "dft", "energy_above_hull_meV_per_atom": 23, "magnetic_order": "none"}, "notes_on_the_results": {"notes": ["The crystal has next to no gap, but the slab has one of 0.55 eV, and its Fermi level is taken at the middle of that. So its levels are unreliable, and aren't given as values.", "Relaxing moves Ag atoms by up to 1.3 Å, so the values are of a face that has rearranged, and may no longer end as it was cut.", "The atoms of so soft a crystal can stay where the learned potential left them, with forces under the limit, so the outer atoms' moves are unsure."]}, "run_times": {"this_property": ["The learned potential PET-OMat, first guess at the structure, which DFT may not use (8 atoms): 9 s on 4 vCPUs (AMD EPYC).", "The learned potential PET-OMat, screening and relaxations of candidate slabs, 3 runs (at most 112 atoms): from 53 s (1 face) to 3.5 min (13 faces) on 16 vCPUs, summing to 5.9 min.", "r²SCAN+rVV10 relaxation in a fixed cell (24 atoms, 49 k-points, cell with vacuum, 5 steps): 2.9 min on 4 vCPUs (Intel Xeon Platinum 8488C).", "r²SCAN+rVV10 relaxation in a fixed cell, 3 runs (cell with vacuum): from 2.8 min (24 atoms, 25 k-points, 10 steps) to 7.6 min (48 atoms, 20 k-points, 7 steps) on 16 vCPUs (Intel Xeon), summing to 15 min.", "r²SCAN+rVV10 single point, 3 runs: from 2.6 min (8 atoms, 1,100 k-points) to 9.9 min (24 atoms, 100 k-points, cell with vacuum) on 4 vCPUs, summing to 17 min.", "r²SCAN+rVV10 single point, 5 runs: from 47 s (8 atoms, 1,024 k-points) to 5.4 min (48 atoms, 40 k-points, cell with vacuum) on 16 vCPUs, summing to 14 min.", "r²SCAN+rVV10 single point with band energies (24 atoms, 100 k-points, bands at 28 k-points, cell with vacuum): 7.0 min on 4 vCPUs (Intel Xeon Platinum 8175M).", "r²SCAN+rVV10 single point with band energies, 2 runs (cell with vacuum): 2.7 min (24 atoms, 64 k-points, bands at 20 k-points) and 4.6 min (48 atoms, 40 k-points, bands at 17 k-points) on 16 vCPUs (Intel Xeon).", "Together these used 13 vCPU-hours.", "These runs were for 4 cuts of its faces together."]}}